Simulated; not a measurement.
{"formula": "Ba2MnMoO6", "space_group": "Fm-3m", "property": "surface energy and band edges", "of": {"face": "(1 0 0)", "termination": "half a plane of Ba, with O at 0.12 Å beneath it as cut"}, "method": {"name": "r²SCAN+U (U = 1.7 eV on Mn and 2.7 eV on Mo) on a slab", "program": "dft", "known_error": "Magnets with a gap are untested, and on ten faces of other crystals ionisation energies were on average 0.8 eV too low in r²SCAN and 0.4 eV off in HSE06, and up to 1.7 and 1.1 too low. No slab in those tests had a U."}, "notes": ["The slab was started in the crystal's magnetic order, and no other was tried at the face.", "The moments are sizes, for each element's outermost atoms, however deep those lie. Each is within a sphere whose radius is about 0.4 of its atom's shortest bond, so a change in that bond at the face changes the value by that alone.", "The cut leaves half of one plane on each side, and a face that ends in a whole plane can have very different values.", "The cut breaks 35.7 Ba–O (2.90 Å) and 5.9 Mn–O (2.18 Å) bonds per nm², for the two new faces together.", "With a U, the d or f electrons at a face may have several states, and no other was sought.", "The slab is bare and stoichiometric. A learned potential (PET-OMat) chose its cut and starting positions, from which r²SCAN+U relaxed it, with its middle held. A reconstruction may have been missed.", "The remaining notes are on the crystal's structure and ground state.", "In our tests on oxides of divalent Mn or Ni, the gap in r²SCAN with a U was mostly too narrow, by up to 1.8 eV.", "r²SCAN+U can choose the wrong magnetic order, or give one to a crystal that really has none."], "values": {"surface_energy_J_per_m2": 1.15, "ionisation_energy_eV": 2.81, "electron_affinity_eV": 1.28, "gap_at_face_eV": 1.53, "tensile_surface_stress_averaged_over_directions_N_per_m": 1.9, "outer_atoms_move_out_from_slab_middle_A": {"Ba": -0.31}, "moment_within_spheres_of_topmost_atoms_μB": {"Mn": 4.0}, "their_moment_within_spheres_in_the_crystal_μB": {"Mn": 4.22}}, "structure": {"cell": {"a": 8.202}, "sites": [["Ba", "8c", 0.25, 0.25, 0.25], ["Mn", "4a", 0, 0, 0], ["Mo", "4b", 0.5, 0.5, 0.5], ["O", "24e", 0.2653, 0, 0]], "relaxed_in": "r²SCAN+U (U = 1.7 eV on Mn and 2.7 eV on Mo)", "starting_structure": "a measured one from the Crystallography Open Database", "slab": {"atoms": 100, "thickness_A": 20.5, "surface_cell": {"a": 5.8, "b": 11.6, "gamma": 90.0}}}, "ground_state": {"method": "r²SCAN+U", "program": "dft", "energy_above_hull_meV_per_atom": 0, "magnetic_order": "antiferromagnetic"}, "notes_on_the_results": {"notes": ["A calculation of the band edges in HSE06 failed.", "Another cut of this face gives 1.09 J/m², as the mean of its two sides."]}, "run_times": {"this_property": ["The learned potential PET-OMat, first guess at the structure, which DFT may not use (20 atoms): 13 s on 4 vCPUs (AMD EPYC).", "The learned potential PET-OMat, screening and relaxations of candidate slabs, 4 runs: from 55 s (at most 96 atoms, 1 face) to 2.7 min (at most 200 atoms, 2 faces) on 16 vCPUs, summing to 6.9 min.", "r²SCAN+U relaxation in a fixed cell, 8 runs (spin-polarised, cell with vacuum): from 54 s (60 atoms, 6 k-points, 4 steps) to 4.8 min (100 atoms, 8 k-points, 7 steps) on 16 vCPUs, summing to 24 min.", "r²SCAN+U single point, 14 runs (spin-polarised): from 7 s (20 atoms, 36 k-points) to 3.5 min (100 atoms, 15 k-points, cell with vacuum) on 16 vCPUs (AMD EPYC), summing to 20 min.", "r²SCAN+U single point, 3 runs (spin-polarised): from 42 s (40 atoms, 24 k-points) to 1.8 min (20 atoms, 135 k-points) on 4 vCPUs, summing to 3.2 min.", "r²SCAN+U single point with band energies, 4 runs (spin-polarised, cell with vacuum): from 3.8 min (100 atoms, 8 k-points, bands at 18 k-points) to 7.2 min (100 atoms, 15 k-points, bands at 18 k-points) on 16 vCPUs (AMD EPYC), summing to 19 min.", "r²SCAN+U single point with band energies (20 atoms, 36 k-points, bands at 1 k-point, spin-polarised): 18 s on 4 vCPUs (AMD EPYC).", "HSE06 single point with band energies (20 atoms, 36 k-points, bands at 1 k-point, spin-polarised): 36 s on 16 vCPUs (AMD EPYC).", "HSE06 single point, 2 runs (80 atoms, spin-polarised, cell with vacuum): 93 min (6 k-points) and 2.3 h (4 k-points) on 32 vCPUs (AMD EPYC).", "HSE06 single point, unfinished, 2 runs (60 atoms, 6 k-points, spin-polarised, cell with vacuum): 5.0 h each on 16 vCPUs (AMD EPYC).", "Together these used 303 vCPU-hours.", "These runs were for 4 cuts of its faces together."]}}